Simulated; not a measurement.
{"formula": "RbThS2F", "space_group": "P2_1/m", "property": "Bader charges", "method": {"name": "r²SCAN+rVV10, with Bader's analysis of the density", "program": "our DFT code", "known_error": "In our tests on over 100 crystals, our DFT code's and VASP's mean charges of an element differed by 0.01 e in the median, and by about 0.3 e at most, in perchlorates, where our DFT code's match a calculation with all the electrons."}, "notes": ["A Bader charge is not an oxidation state: in a salt it's usually smaller, and in an alloy it also counts how the atoms share the space.", "Our own script averages the atoms' charges, and gives any maximum of the density on a bond between two like atoms of a non-metal or metalloid to those atoms.", "The values leave out spin–orbit coupling.", "The remaining notes are on the crystal's structure and ground state.", "The gap in r²SCAN+rVV10 is typically 20 to 30% too narrow, by our tests."], "values": {"mean_charges_e": {"Rb": 0.86, "Th": 2.49, "S": -1.28, "F": -0.79}, "mean_basin_volumes_Å3": {"Rb": 28.1, "Th": 20.8, "S": 36.8, "F": 18.2}}, "structure": {"cell": {"a": 7.884, "b": 4.188, "c": 9.036, "beta": 107.47}, "sites": [["Rb", "2e", 0.217, 0.25, 0.3034], ["Th", "2e", 0.3105, 0.25, 0.8158], ["S", "2e", 0.6775, 0.25, 0.3771], ["S", "2e", 0.6826, 0.25, 0.9676], ["F", "2e", 0.0224, 0.25, 0.7615]], "relaxed_in": "r²SCAN+rVV10", "starting_structure": "a calculated one from the Alexandria database"}, "ground_state": {"method": "r²SCAN+rVV10", "program": "our DFT code", "energy_above_hull_meV_per_atom": 45, "magnetic_order": "none"}, "run_times": {"this_property": ["Our DFT code, r²SCAN+rVV10 single point with Bader charges (10 atoms, 144 k-points): 7 s on 16 vCPUs (Intel Xeon)."]}}